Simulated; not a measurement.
{"formula": "LiLaMo2O8", "space_group": "I-4", "property": "effective masses", "method": {"name": "r²SCAN without spin–orbit coupling or phonons, as the bare bands' conductivity masses, averaged over each edge's carriers at 300 K", "program": "The DFT code and BoltzTraP2 26.3.1"}, "notes": ["A carrier's mass is the harmonic mean over directions.", "The distance to the next band is the least at one k-point, among the states within 0.1 eV of the edge.", "Values are capped at 50 mₑ. A heavier mass is only rough, and the interpolation's noise can make it far too light.", "Coordinates of k are in the reciprocal axes of the conventional cell.", "The remaining notes are on the crystal's structure and ground state.", "In a wide-gap oxide of Ti, V, Nb, Ta, Mo or W, the gap in r²SCAN is typically 0 to 15% below the measured edge of absorption, by our tests."], "caution": "Some of these results are doubtful; see the notes after them.", "values": {"electron_mass_mₑ": 4.1, "electron_masses_by_direction_mₑ": {"in the ab plane": 2.8, "along c": "over 50"}, "electron_density_of_states_mass_mₑ": 6.4, "effective_density_of_conduction_states_at_300_K_per_cm3": 4.1e+20, "conduction_bottom_at": "zone-boundary point k = (0, 0, 1)", "distance_to_the_next_conduction_band_eV": 0.1, "hole_mass_mₑ": 3.5, "hole_masses_by_direction_mₑ": {"in the ab plane": 2.4, "along c": 22}, "hole_density_of_states_mass_mₑ": 7.8, "effective_density_of_valence_states_at_300_K_per_cm3": 5.5e+20, "valence_top_at": "Γ", "distance_to_the_next_valence_band_eV": 0.0}, "structure": {"cell": {"a": 5.305, "c": 11.429}, "sites": [["Li", "2a", 0, 0, 0], ["La", "2c", 0, 0.5, 0.25], ["Mo", "2b", 0, 0, 0.5], ["Mo", "2d", 0, 0.5, 0.75], ["O", "8g", 0.1437, 0.258, 0.8345], ["O", "8g", 0.1489, 0.7648, 0.4141]], "relaxed_in": "r²SCAN", "starting_structure": "a calculated one from the Alexandria database"}, "ground_state": {"method": "r²SCAN", "program": "dft", "energy_above_hull_meV_per_atom": 14, "magnetic_order": "none"}, "notes_on_the_results": {"notes": ["The conduction band comes within 0.02 eV of its bottom at Γ too.", "Electrons, whose edge lies at the zone-boundary point k = (0, 0, 1): 2.75 mₑ in the ab plane and 190 along c, with a harmonic mean of 4.09. Their band comes within 0.02 eV of that edge at Γ, where the gap counts as direct. Their density-of-states mass, with all bands and valleys, is 6.40 mₑ. At the edge's own wavevector, the next band lies 0.14 eV higher. Among the states within 0.1 eV of the edge, that vertical distance falls to about 0.10 eV.", "Two bands meet at the valence top, to within 5 meV.", "The remaining notes are on the crystal's structure and ground state.", "Another structure of this formula, one from the Materials Project in space group Pbca, lies 14 meV per atom below the crystal."], "on_the_method": {"known_error": "We have no test on bands as narrow as its electrons' and holes', whose masses depend strongly on the functional, and whose real carriers often hop as small polarons."}}, "run_times": {"this_property": ["r²SCAN single point with band energies (12 atoms, 75 k-points, bands at 67 k-points): 23 s on 4 vCPUs (Intel Xeon).", "r²SCAN single point with band energies, 4 runs (12 atoms, 75 k-points): from 10 s (bands at 233 k-points) to 29 s (bands at 274 k-points) on 16 vCPUs, summing to 89 s.", "BoltzTraP2, band interpolation and Boltzmann transport (12 atoms, 8 bands, 554 irreducible k-points): 12 s on 4 vCPUs (AMD EPYC).", "Together these used 26 vCPU-minutes."]}}